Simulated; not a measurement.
{"material": "amorphous P₀.₆Al₀.₄O₂.₁ on GaN", "family": "amorphous insulators on GaN and silicon carbide", "design": {"channel": "GaN", "host": "P", "guest": "Al", "share": 0.4, "nitrogen": 0}, "what": "one periodic stack of amorphous P₀.₆Al₀.₄O₂.₁ and GaN(0001), with two interfaces", "formula": "Al16Ga120H18N120O93P24", "method": "Quenched from the melt with the learned potential PET-MAD, and partly relaxed in r²SCAN with the channel's inner planes held. The barriers use this stack's line-up, HSE06 edges for the channel, and dielectric-dependent PBE0 edges for the vibrating glass. The channel is two mirrored halves, whose backs are capped with hydrogen and face each other across a gap.", "check_against_measurements": {"summary": "Barriers for holes were compared with 18 photoemission values from three groups, mostly of simple oxides on GaN. A change of insulator within one group's values was 0.63 eV off, against 1.03 eV for predicting no change, but among the metal oxides alone it was hardly better than predicting no change. Barriers for electrons failed the same check (1.6 eV off, no better than no change), and oxynitrides, the interface's own dipole and the other properties are unchecked.", "properties": {"barrier for holes": {"bar": "missed, with an error in a change of 0.63 eV, where 0.5 was allowed and predicting no change gives 1.03", "least_change_taken_as_resolved": "0.65 eV"}}, "failed": {"barrier for electrons": "an error in a change of 1.63 eV, against a bar of 0.50 and 1.60 for predicting no change"}}, "known_limit": "Against 12 measured cases on GaN and SiC, ten of this method's conduction edges were within about 0.8 eV, as often high as low. MgO's was about 3 eV too low, and that of an oxide of Al and Ti 1.5 eV too high. So a change in the barrier for electrons between insulators was no better than predicting none.", "caveats": ["By our own rule, a cell is partly crystallised if its cations' strongest Bragg peak is over half a perfect crystal's. Glassy ones have 0.15 to 0.4 of it, and some lie between.", "The hybrid's gaps of these glasses can miss those of real films by about 2 eV either way. Silica's is 9.9 eV against a measured 8.9 (Afanas'ev and Stesmans, 2000), and MgO's barriers on GaN are 2.3 eV for holes and 0.1 for electrons, against a measured 1.2 and 2.8 (Supardan and colleagues, 2019)."], "quench_ps": 13.8, "partly_crystallised": false, "strongest_bragg_peak_of_the_cations": 0.21, "barriers_ev": {"electrons": 3.219, "holes": 2.876}, "r2scan_gap_at_one_k_point_ev": 0.845, "largest_force_left_ev_angstrom": 0.091, "structure_from_learned_potential": {"lattice_angstrom": [[9.567, 5.524, 0.0], [-9.567, 5.524, 0.0], [0.0, 0.0, 51.746]], "sites_fractional": [["Ga", 0.9838, 0.485, 0.5407], ["Ga", 0.1564, 0.8212, 0.5427], ["Ga", 0.9976, 0.9995, 0.5367], ["Ga", 0.171, 0.335, 0.5414], ["Ga", 0.3351, 0.6604, 0.5407], ["Ga", 0.3432, 0.1635, 0.5419], ["Ga", 0.501, 0.4876, 0.5423], ["Ga", 0.6653, 0.8345, 0.5396], ["Ga", 0.4983, 0.9962, 0.5427], ["Ga", 0.6737, 0.3474, 0.5435], ["Ga", 0.8178, 0.6573, 0.5453], ["Ga", 0.8318, 0.1817, 0.5448], ["N", 0.1617, 0.6565, 0.5314], ["N", 0.3259, 0.9873, 0.531], ["N", 0.1717, 0.1643, 0.5315], ["N", 0.3344, 0.4972, 0.5278], ["N", 0.4965, 0.8311, 0.5288], ["N", 0.4984, 0.326, 0.5278], ["N", 0.6617, 0.667, 0.53], ["N", 0.8347, 0.0088, 0.5301], ["N", 0.6598, 0.1664, 0.5307], ["N", 0.8357, 0.5106, 0.528], ["N", 0.9932, 0.8295, 0.5306], ["N", 0.0014, 0.3301, 0.5283], ["Ga", 0.1658, 0.6645, 0.4926], ["Ga", 0.3328, 0.9981, 0.4926], ["Ga", 0.1693, 0.1683, 0.4919], ["Ga", 0.3339, 0.4999, 0.4913], ["Ga", 0.4992, 0.8332, 0.4915], ["Ga", 0.5007, 0.3332, 0.4914], ["Ga", 0.6663, 0.6658, 0.4923], ["Ga", 0.8326, 0.0024, 0.4918], ["Ga", 0.6659, 0.1673, 0.493], ["Ga", 0.8329, 0.5013, 0.4915], ["Ga", 0.9984, 0.8304, 0.4922], ["Ga", 0.9996, 0.3325, 0.4916], ["N", 0.0, 0.5, 0.4797], ["N", 0.1667, 0.8333, 0.4797], ["N", 0.0, 0.0, 0.4797], ["N", 0.1667, 0.3333, 0.4797], ["N", 0.3333, 0.6667, 0.4797], ["N", 0.3333, 0.1667, 0.4797], ["N", 0.5, 0.5, 0.4797], ["N", 0.6667, 0.8333, 0.4797], ["N", 0.5, 0.0, 0.4797], ["N", 0.6667, 0.3333, 0.4797], ["N", 0.8333, 0.6667, 0.4797], ["N", 0.8333, 0.1667, 0.4797], ["Ga", 0.0, 0.5, 0.4418], ["Ga", 0.1667, 0.8333, 0.4418], ["Ga", 0.0, 0.0, 0.4418], ["Ga", 0.1667, 0.3333, 0.4418], ["Ga", 0.3333, 0.6667, 0.4418], ["Ga", 0.3333, 0.1667, 0.4418], ["Ga", 0.5, 0.5, 0.4418], ["Ga", 0.6667, 0.8333, 0.4418], ["Ga", 0.5, 0.0, 0.4418], ["Ga", 0.6667, 0.3333, 0.4418], ["Ga", 0.8333, 0.6667, 0.4418], ["Ga", 0.8333, 0.1667, 0.4418], ["N", 0.1667, 0.6667, 0.4295], ["N", 0.3333, 1.0, 0.4295], ["N", 0.1667, 0.1667, 0.4295], ["N", 0.3333, 0.5, 0.4295], ["N", 0.5, 0.8333, 0.4295], ["N", 0.5, 0.3333, 0.4295], ["N", 0.6667, 0.6667, 0.4295], ["N", 0.8333, 1.0, 0.4295], ["N", 0.6667, 0.1667, 0.4295], ["N", 0.8333, 0.5, 0.4295], ["N", 0.0, 0.8333, 0.4295], ["N", 1.0, 0.3333, 0.4295], ["Ga", 0.1667, 0.6667, 0.3916], ["Ga", 0.3333, 1.0, 0.3916], ["Ga", 0.1667, 0.1667, 0.3916], ["Ga", 0.3333, 0.5, 0.3916], ["Ga", 0.5, 0.8333, 0.3916], ["Ga", 0.5, 0.3333, 0.3916], ["Ga", 0.6667, 0.6667, 0.3916], ["Ga", 0.8333, 1.0, 0.3916], ["Ga", 0.6667, 0.1667, 0.3916], ["Ga", 0.8333, 0.5, 0.3916], ["Ga", 0.0, 0.8333, 0.3916], ["Ga", 1.0, 0.3333, 0.3916], ["N", 0.0, 0.5, 0.3793], ["N", 0.1667, 0.8333, 0.3793], ["N", 0.0, 0.0, 0.3793], ["N", 0.1667, 0.3333, 0.3793], ["N", 0.3333, 0.6667, 0.3793], ["N", 0.3333, 0.1667, 0.3793], ["N", 0.5, 0.5, 0.3793], ["N", 0.6667, 0.8333, 0.3793], ["N", 0.5, 0.0, 0.3793], ["N", 0.6667, 0.3333, 0.3793], ["N", 0.8333, 0.6667, 0.3793], ["N", 0.8333, 0.1667, 0.3793], ["Ga", 0.0, 0.5, 0.3415], ["Ga", 0.1667, 0.8333, 0.3415], ["Ga", 0.0, 0.0, 0.3415], ["Ga", 0.1667, 0.3333, 0.3415], ["Ga", 0.3333, 0.6667, 0.3415], ["Ga", 0.3333, 0.1667, 0.3415], ["Ga", 0.5, 0.5, 0.3415], ["Ga", 0.6667, 0.8333, 0.3415], ["Ga", 0.5, 0.0, 0.3415], ["Ga", 0.6667, 0.3333, 0.3415], ["Ga", 0.8333, 0.6667, 0.3415], ["Ga", 0.8333, 0.1667, 0.3415], ["N", 0.1667, 0.6667, 0.3291], ["N", 0.3333, 1.0, 0.3291], ["N", 0.1667, 0.1667, 0.3291], ["N", 0.3333, 0.5, 0.3291], ["N", 0.5, 0.8333, 0.3291], ["N", 0.5, 0.3333, 0.3291], ["N", 0.6667, 0.6667, 0.3291], ["N", 0.8333, 1.0, 0.3291], ["N", 0.6667, 0.1667, 0.3291], ["N", 0.8333, 0.5, 0.3291], ["N", 0.0, 0.8333, 0.3291], ["N", 1.0, 0.3333, 0.3291], ["H", 0.3333, 1.0, 0.3094], ["H", 0.1667, 0.1667, 0.3094], ["H", 0.3333, 0.5, 0.3094], ["H", 0.5, 0.8333, 0.3094], ["H", 0.6667, 0.6667, 0.3094], ["H", 0.6667, 0.1667, 0.3094], ["H", 0.8333, 0.5, 0.3094], ["H", 0.0, 0.8333, 0.3094], ["H", 1.0, 0.3333, 0.3094], ["Ga", 0.0026, 0.5009, 0.0004], ["Ga", 0.1661, 0.8323, 0.002], ["Ga", 0.0038, 0.0008, 0.0014], ["Ga", 0.1684, 0.3318, 0.9987], ["Ga", 0.3385, 0.6671, 0.999], ["Ga", 0.3359, 0.1672, 1.0], ["Ga", 0.5008, 0.5051, 0.9991], ["Ga", 0.6648, 0.832, 0.9989], ["Ga", 0.4999, 0.0048, 0.9984], ["Ga", 0.6716, 0.3378, 0.0016], ["Ga", 0.8354, 0.6706, 0.0013], ["Ga", 0.8359, 0.172, 0.9994], ["N", 0.1706, 0.6665, 0.0117], ["N", 0.334, 0.0009, 0.0122], ["N", 0.1705, 0.1655, 0.0129], ["N", 0.332, 0.4982, 0.0125], ["N", 0.5012, 0.84, 0.0118], ["N", 0.5014, 0.3359, 0.0111], ["N", 0.6686, 0.6686, 0.0128], ["N", 0.8345, 0.0021, 0.0104], ["N", 0.6663, 0.1666, 0.0125], ["N", 0.838, 0.5058, 0.0133], ["N", 0.0013, 0.8351, 0.0142], ["N", 0.0033, 0.3341, 0.0125], ["Ga", 0.1676, 0.6659, 0.0499], ["Ga", 0.3341, 0.0005, 0.0501], ["Ga", 0.1675, 0.167, 0.0502], ["Ga", 0.3328, 0.4995, 0.0497], ["Ga", 0.5, 0.8345, 0.0495], ["Ga", 0.5, 0.3343, 0.0497], ["Ga", 0.6667, 0.6669, 0.0501], ["Ga", 0.8329, 0.0001, 0.0494], ["Ga", 0.6664, 0.1658, 0.05], ["Ga", 0.8345, 0.5013, 0.0505], ["Ga", 0.9999, 0.8335, 0.0511], ["Ga", 0.0009, 0.3333, 0.0499], ["N", 0.0, 0.5, 0.0626], ["N", 0.1667, 0.8333, 0.0626], ["N", 0.0, 0.0, 0.0626], ["N", 0.1667, 0.3333, 0.0626], ["N", 0.3333, 0.6667, 0.0626], ["N", 0.3333, 0.1667, 0.0626], ["N", 0.5, 0.5, 0.0626], ["N", 0.6667, 0.8333, 0.0626], ["N", 0.5, 0.0, 0.0626], ["N", 0.6667, 0.3333, 0.0626], ["N", 0.8333, 0.6667, 0.0626], ["N", 0.8333, 0.1667, 0.0626], ["Ga", 0.0, 0.5, 0.1004], ["Ga", 0.1667, 0.8333, 0.1004], ["Ga", 0.0, 0.0, 0.1004], ["Ga", 0.1667, 0.3333, 0.1004], ["Ga", 0.3333, 0.6667, 0.1004], ["Ga", 0.3333, 0.1667, 0.1004], ["Ga", 0.5, 0.5, 0.1004], ["Ga", 0.6667, 0.8333, 0.1004], ["Ga", 0.5, 0.0, 0.1004], ["Ga", 0.6667, 0.3333, 0.1004], ["Ga", 0.8333, 0.6667, 0.1004], ["Ga", 0.8333, 0.1667, 0.1004], ["N", 0.1667, 0.6667, 0.1128], ["N", 0.3333, 1.0, 0.1128], ["N", 0.1667, 0.1667, 0.1128], ["N", 0.3333, 0.5, 0.1128], ["N", 0.5, 0.8333, 0.1128], ["N", 0.5, 0.3333, 0.1128], ["N", 0.6667, 0.6667, 0.1128], ["N", 0.8333, 1.0, 0.1128], ["N", 0.6667, 0.1667, 0.1128], ["N", 0.8333, 0.5, 0.1128], ["N", 0.0, 0.8333, 0.1128], ["N", 1.0, 0.3333, 0.1128], ["Ga", 0.1667, 0.6667, 0.1506], ["Ga", 0.3333, 1.0, 0.1506], ["Ga", 0.1667, 0.1667, 0.1506], ["Ga", 0.3333, 0.5, 0.1506], ["Ga", 0.5, 0.8333, 0.1506], ["Ga", 0.5, 0.3333, 0.1506], ["Ga", 0.6667, 0.6667, 0.1506], ["Ga", 0.8333, 1.0, 0.1506], ["Ga", 0.6667, 0.1667, 0.1506], ["Ga", 0.8333, 0.5, 0.1506], ["Ga", 0.0, 0.8333, 0.1506], ["Ga", 1.0, 0.3333, 0.1506], ["N", 0.0, 0.5, 0.1629], ["N", 0.1667, 0.8333, 0.1629], ["N", 0.0, 0.0, 0.1629], ["N", 0.1667, 0.3333, 0.1629], ["N", 0.3333, 0.6667, 0.1629], ["N", 0.3333, 0.1667, 0.1629], ["N", 0.5, 0.5, 0.1629], ["N", 0.6667, 0.8333, 0.1629], ["N", 0.5, 0.0, 0.1629], ["N", 0.6667, 0.3333, 0.1629], ["N", 0.8333, 0.6667, 0.1629], ["N", 0.8333, 0.1667, 0.1629], ["Ga", 0.0, 0.5, 0.2008], ["Ga", 0.1667, 0.8333, 0.2008], ["Ga", 0.0, 0.0, 0.2008], ["Ga", 0.1667, 0.3333, 0.2008], ["Ga", 0.3333, 0.6667, 0.2008], ["Ga", 0.3333, 0.1667, 0.2008], ["Ga", 0.5, 0.5, 0.2008], ["Ga", 0.6667, 0.8333, 0.2008], ["Ga", 0.5, 0.0, 0.2008], ["Ga", 0.6667, 0.3333, 0.2008], ["Ga", 0.8333, 0.6667, 0.2008], ["Ga", 0.8333, 0.1667, 0.2008], ["N", 0.1667, 0.6667, 0.2131], ["N", 0.3333, 1.0, 0.2131], ["N", 0.1667, 0.1667, 0.2131], ["N", 0.3333, 0.5, 0.2131], ["N", 0.5, 0.8333, 0.2131], ["N", 0.5, 0.3333, 0.2131], ["N", 0.6667, 0.6667, 0.2131], ["N", 0.8333, 1.0, 0.2131], ["N", 0.6667, 0.1667, 0.2131], ["N", 0.8333, 0.5, 0.2131], ["N", 0.0, 0.8333, 0.2131], ["N", 1.0, 0.3333, 0.2131], ["H", 0.3333, 1.0, 0.2328], ["H", 0.1667, 0.1667, 0.2328], ["H", 0.3333, 0.5, 0.2328], ["H", 0.5, 0.8333, 0.2328], ["H", 0.6667, 0.6667, 0.2328], ["H", 0.6667, 0.1667, 0.2328], ["H", 0.8333, 0.5, 0.2328], ["H", 0.0, 0.8333, 0.2328], ["H", 1.0, 0.3333, 0.2328], ["O", 0.1663, 0.1221, 0.917], ["O", 0.4356, 0.23, 0.776], ["O", 0.4061, 0.7513, 0.8278], ["O", 0.6557, 0.9442, 0.6168], ["P", 0.9898, 0.6879, 0.6881], ["O", 0.5193, 0.9516, 0.5774], ["Al", 0.2725, 0.7372, 0.7153], ["O", 0.571, 0.7046, 0.651], ["O", 0.7083, 0.0452, 0.7501], ["O", 0.4816, 0.0448, 0.963], ["Al", 0.6482, 0.5044, 0.6003], ["O", 0.892, 0.6481, 0.7114], ["O", 0.6045, 0.1859, 0.6064], ["O", 0.8635, 0.7156, 0.581], ["O", 0.4109, 0.9989, 0.8164], ["O", 0.6339, 0.804, 0.9645], ["O", 0.4344, 0.1683, 0.5732], ["O", 0.0175, 0.8324, 0.9264], ["O", 0.3696, 0.6667, 0.9646], ["Al", 0.8529, 0.554, 0.6373], ["O", 0.1186, 0.9031, 0.8774], ["O", 0.3125, 0.9889, 0.9252], ["O", 0.5048, 0.3433, 0.6105], ["O", 0.9405, 0.5786, 0.6669], ["O", 0.507, 0.5387, 0.9647], ["P", 0.3857, 0.1033, 0.7598], ["O", 0.5231, 0.2228, 0.9277], ["O", 0.5781, 0.2623, 0.8179], ["Al", 0.6739, 0.3095, 0.9083], ["O", 0.429, 0.8522, 0.699], ["P", 0.9857, 0.9564, 0.67], ["O", 0.9268, 0.2784, 0.8711], ["Al", 0.7971, 0.3013, 0.5983], ["O", 0.1159, 0.0409, 0.6533], ["O", 0.6955, 0.3865, 0.6566], ["P", 0.7902, 0.2511, 0.8624], ["O", 0.8561, 0.9085, 0.6515], ["O", 0.5418, 0.6121, 0.7117], ["O", 0.6147, 0.9465, 0.8056], ["O", 0.8291, 0.2095, 0.9646], ["O", 0.3417, 0.2623, 0.8201], ["P", 0.5511, 0.7975, 0.8156], ["O", 0.7776, 0.1176, 0.5816], ["O", 0.1146, 0.7721, 0.5778], ["O", 0.485, 0.0359, 0.7617], ["O", 0.7254, 0.1561, 0.8393], ["O", 0.3613, 0.637, 0.576], ["P", 0.0935, 0.313, 0.603], ["O", 0.7921, 0.4547, 0.609], ["Al", 0.5925, 0.1002, 0.8163], ["Al", 0.1659, 0.0739, 0.6213], ["Al", 0.7036, 0.5922, 0.7141], ["O", 0.8411, 0.3555, 0.5655], ["O", 0.0154, 0.7797, 0.7617], ["Al", 0.5872, 0.5916, 0.7792], ["O", 0.6218, 0.9632, 0.6656], ["O", 0.6685, 0.251, 0.7405], ["P", 0.576, 0.3599, 0.6734], ["O", 0.8226, 0.3506, 0.9267], ["Al", 0.8493, 0.7603, 0.7636], ["O", 0.7086, 0.6159, 0.7487], ["O", 0.5115, 0.4542, 0.6632], ["P", 0.3765, 0.5223, 0.5897], ["O", 0.9467, 0.6485, 0.8712], ["P", 0.4763, 0.3042, 0.8084], ["Al", 0.3009, 0.8275, 0.8213], ["P", 0.5031, 0.669, 0.9525], ["O", 0.2391, 0.987, 0.7683], ["O", 0.5437, 0.7846, 0.7446], ["Al", 0.1694, 0.1602, 0.9485], ["O", 0.8109, 0.8897, 0.7468], ["P", 0.4157, 0.0996, 0.9437], ["O", 0.7256, 0.5772, 0.8471], ["Al", 0.6908, 0.8869, 0.6453], ["P", 0.6312, 0.6122, 0.6569], ["P", 0.4527, 0.6185, 0.7333], ["P", 0.6511, 0.1441, 0.7605], ["P", 0.048, 0.7931, 0.8567], ["O", 0.6065, 0.1037, 0.7014], ["O", 0.3581, 0.4045, 0.5712], ["O", 0.9906, 0.7128, 0.6213], ["O", 0.7084, 0.1931, 0.7863], ["O", 0.191, 0.764, 0.7915], ["O", 0.774, 0.7186, 0.7939], ["O", 0.65, 0.4848, 0.5661], ["O", 0.6878, 0.8599, 0.575], ["O", 0.1556, 0.773, 0.8422], ["O", 0.0347, 0.9836, 0.9646], ["O", 0.6714, 0.2082, 0.8825], ["Al", 0.5459, 0.2157, 0.7129], ["O", 0.1557, 0.2831, 0.9655], ["O", 0.4369, 0.5269, 0.7557], ["O", 0.0079, 0.8225, 0.6749], ["O", 0.9546, 0.8224, 0.8389], ["O", 0.1348, 0.8225, 0.9668], ["O", 0.6538, 0.785, 0.8345], ["O", 0.2424, 0.4537, 0.6088], ["O", 0.113, 0.1998, 0.6155], ["O", 0.234, 0.7911, 0.7441], ["O", 0.9738, 0.0148, 0.6946], ["O", 0.4669, 0.2119, 0.6797], ["P", 0.6918, 0.9084, 0.7385], ["O", 0.079, 0.293, 0.5738], ["P", 0.8366, 0.3472, 0.9557], ["O", 0.3301, 0.1548, 0.9615], ["P", 0.0071, 0.7836, 0.5952], ["O", 0.3178, 0.609, 0.7238], ["O", 0.0585, 0.941, 0.5991], ["O", 0.8118, 0.4076, 0.8515], ["O", 0.8708, 0.7186, 0.966], ["O", 0.9746, 0.474, 0.9651], ["P", 0.0109, 0.8316, 0.9555], ["Al", 0.1597, 0.9699, 0.9089], ["Al", 0.7756, 0.7308, 0.8286], ["O", 0.3876, 0.1358, 0.7311], ["O", 0.7109, 0.3559, 0.9671], ["O", 0.7181, 0.4676, 0.8908], ["O", 0.3372, 0.0979, 0.6176], ["O", 0.7147, 0.6055, 0.6331], ["O", 0.9704, 0.3273, 0.6129], ["O", 0.504, 0.6684, 0.9243], ["P", 0.5781, 0.9626, 0.693], ["O", 0.6251, 0.4069, 0.7033], ["O", 0.6862, 0.9283, 0.7086], ["P", 0.6554, 0.9654, 0.5878], ["O", 0.525, 0.6959, 0.7932], ["P", 0.4719, 0.197, 0.6025], ["O", 0.5611, 0.4532, 0.7978], ["P", 0.1658, 0.8188, 0.767], ["P", 0.793, 0.5204, 0.8653], ["O", 0.7268, 0.656, 0.68], ["O", 0.1335, 0.7123, 0.6963], ["O", 0.5181, 0.5797, 0.6024]]}, "structure_after_r2scan": {"lattice_angstrom": [[9.567, 5.524, 0.0], [-9.567, 5.524, 0.0], [0.0, 0.0, 51.746]], "sites_fractional": [["Ga", 0.9868, 0.4847, 0.5408], ["Ga", 0.1596, 0.8214, 0.5427], ["Ga", 0.9997, 0.9991, 0.5371], ["Ga", 0.1722, 0.335, 0.5406], ["Ga", 0.3383, 0.6599, 0.5414], ["Ga", 0.3482, 0.1652, 0.5423], ["Ga", 0.5045, 0.4878, 0.5426], ["Ga", 0.668, 0.8343, 0.5402], ["Ga", 0.5023, 0.9964, 0.5435], ["Ga", 0.6765, 0.3471, 0.544], ["Ga", 0.8206, 0.6555, 0.5459], ["Ga", 0.8343, 0.1814, 0.5447], ["N", 0.1649, 0.6562, 0.5316], ["N", 0.3299, 0.9885, 0.5315], ["N", 0.1746, 0.1643, 0.5318], ["N", 0.3369, 0.4972, 0.5281], ["N", 0.4991, 0.831, 0.5293], ["N", 0.5019, 0.3274, 0.5279], ["N", 0.6648, 0.6669, 0.5303], ["N", 0.8366, 0.0081, 0.5302], ["N", 0.6624, 0.1663, 0.531], ["N", 0.8383, 0.5095, 0.5281], ["N", 0.9955, 0.8289, 0.5308], ["N", 0.0026, 0.3289, 0.528], ["Ga", 0.1661, 0.6641, 0.4927], ["Ga", 0.3334, 0.9983, 0.4927], ["Ga", 0.1696, 0.1681, 0.4919], ["Ga", 0.3344, 0.5002, 0.4915], ["Ga", 0.4994, 0.8332, 0.4919], ["Ga", 0.5011, 0.3335, 0.4915], ["Ga", 0.6666, 0.6658, 0.4925], ["Ga", 0.8327, 0.0024, 0.4919], ["Ga", 0.6661, 0.1674, 0.4931], ["Ga", 0.8332, 0.5013, 0.4916], ["Ga", 0.9983, 0.8301, 0.4923], ["Ga", 0.9993, 0.3323, 0.4914], ["N", 0.0, 0.5, 0.4797], ["N", 0.1667, 0.8333, 0.4797], ["N", 0.0, 0.0, 0.4797], ["N", 0.1667, 0.3333, 0.4797], ["N", 0.3333, 0.6667, 0.4797], ["N", 0.3333, 0.1667, 0.4797], ["N", 0.5, 0.5, 0.4797], ["N", 0.6667, 0.8333, 0.4797], ["N", 0.5, 0.0, 0.4797], ["N", 0.6667, 0.3333, 0.4797], ["N", 0.8333, 0.6667, 0.4797], ["N", 0.8333, 0.1667, 0.4797], ["Ga", 0.0, 0.5, 0.4418], ["Ga", 0.1667, 0.8333, 0.4418], ["Ga", 0.0, 0.0, 0.4418], ["Ga", 0.1667, 0.3333, 0.4418], ["Ga", 0.3333, 0.6667, 0.4418], ["Ga", 0.3333, 0.1667, 0.4418], ["Ga", 0.5, 0.5, 0.4418], ["Ga", 0.6667, 0.8333, 0.4418], ["Ga", 0.5, 0.0, 0.4418], ["Ga", 0.6667, 0.3333, 0.4418], ["Ga", 0.8333, 0.6667, 0.4418], ["Ga", 0.8333, 0.1667, 0.4418], ["N", 0.1667, 0.6667, 0.4295], ["N", 0.3333, 1.0, 0.4295], ["N", 0.1667, 0.1667, 0.4295], ["N", 0.3333, 0.5, 0.4295], ["N", 0.5, 0.8333, 0.4295], ["N", 0.5, 0.3333, 0.4295], ["N", 0.6667, 0.6667, 0.4295], ["N", 0.8333, 1.0, 0.4295], ["N", 0.6667, 0.1667, 0.4295], ["N", 0.8333, 0.5, 0.4295], ["N", 0.0, 0.8333, 0.4295], ["N", 1.0, 0.3333, 0.4295], ["Ga", 0.1667, 0.6667, 0.3916], ["Ga", 0.3333, 1.0, 0.3916], ["Ga", 0.1667, 0.1667, 0.3916], ["Ga", 0.3333, 0.5, 0.3916], ["Ga", 0.5, 0.8333, 0.3916], ["Ga", 0.5, 0.3333, 0.3916], ["Ga", 0.6667, 0.6667, 0.3916], ["Ga", 0.8333, 1.0, 0.3916], ["Ga", 0.6667, 0.1667, 0.3916], ["Ga", 0.8333, 0.5, 0.3916], ["Ga", 0.0, 0.8333, 0.3916], ["Ga", 1.0, 0.3333, 0.3916], ["N", 0.0, 0.5, 0.3793], ["N", 0.1667, 0.8333, 0.3793], ["N", 0.0, 0.0, 0.3793], ["N", 0.1667, 0.3333, 0.3793], ["N", 0.3333, 0.6667, 0.3793], ["N", 0.3333, 0.1667, 0.3793], ["N", 0.5, 0.5, 0.3793], ["N", 0.6667, 0.8333, 0.3793], ["N", 0.5, 0.0, 0.3793], ["N", 0.6667, 0.3333, 0.3793], ["N", 0.8333, 0.6667, 0.3793], ["N", 0.8333, 0.1667, 0.3793], ["Ga", 0.0, 0.5, 0.3415], ["Ga", 0.1667, 0.8333, 0.3415], ["Ga", 0.0, 0.0, 0.3415], ["Ga", 0.1667, 0.3333, 0.3415], ["Ga", 0.3333, 0.6667, 0.3415], ["Ga", 0.3333, 0.1667, 0.3415], ["Ga", 0.5, 0.5, 0.3415], ["Ga", 0.6667, 0.8333, 0.3415], ["Ga", 0.5, 0.0, 0.3415], ["Ga", 0.6667, 0.3333, 0.3415], ["Ga", 0.8333, 0.6667, 0.3415], ["Ga", 0.8333, 0.1667, 0.3415], ["N", 0.1667, 0.6667, 0.3291], ["N", 0.3333, 1.0, 0.3291], ["N", 0.1667, 0.1667, 0.3291], ["N", 0.3333, 0.5, 0.3291], ["N", 0.5, 0.8333, 0.3291], ["N", 0.5, 0.3333, 0.3291], ["N", 0.6667, 0.6667, 0.3291], ["N", 0.8333, 1.0, 0.3291], ["N", 0.6667, 0.1667, 0.3291], ["N", 0.8333, 0.5, 0.3291], ["N", 0.0, 0.8333, 0.3291], ["N", 1.0, 0.3333, 0.3291], ["H", 0.3333, 1.0, 0.3094], ["H", 0.1667, 0.1667, 0.3094], ["H", 0.3333, 0.5, 0.3094], ["H", 0.5, 0.8333, 0.3094], ["H", 0.6667, 0.6667, 0.3094], ["H", 0.6667, 0.1667, 0.3094], ["H", 0.8333, 0.5, 0.3094], ["H", 0.0, 0.8333, 0.3094], ["H", 1.0, 0.3333, 0.3094], ["Ga", 0.0019, 0.5012, 0.0008], ["Ga", 0.165, 0.8326, 0.0021], ["Ga", 0.0031, 0.0015, 0.0016], ["Ga", 0.1674, 0.3326, 0.999], ["Ga", 0.3378, 0.6676, 0.999], ["Ga", 0.3344, 0.1675, 0.0002], ["Ga", 0.5, 0.5055, 0.9992], ["Ga", 0.6638, 0.8324, 0.9989], ["Ga", 0.499, 0.0058, 0.9989], ["Ga", 0.671, 0.3383, 0.0019], ["Ga", 0.8346, 0.6714, 0.0013], ["Ga", 0.8353, 0.1725, 0.9998], ["N", 0.1702, 0.6672, 0.0118], ["N", 0.3327, 0.0012, 0.0124], ["N", 0.1697, 0.166, 0.013], ["N", 0.3317, 0.4991, 0.0126], ["N", 0.5006, 0.8406, 0.0119], ["N", 0.5006, 0.3362, 0.0112], ["N", 0.668, 0.6691, 0.0129], ["N", 0.8338, 0.0023, 0.0105], ["N", 0.6657, 0.1672, 0.0127], ["N", 0.8376, 0.5069, 0.0134], ["N", 0.0005, 0.8359, 0.0143], ["N", 0.0025, 0.3347, 0.0128], ["Ga", 0.1676, 0.6661, 0.0499], ["Ga", 0.3339, 0.0005, 0.0502], ["Ga", 0.1674, 0.1671, 0.0503], ["Ga", 0.3327, 0.4996, 0.0497], ["Ga", 0.4999, 0.8346, 0.0495], ["Ga", 0.4998, 0.3344, 0.0497], ["Ga", 0.6666, 0.6669, 0.0501], ["Ga", 0.8327, 0.0001, 0.0494], ["Ga", 0.6662, 0.1658, 0.0501], ["Ga", 0.8345, 0.5016, 0.0506], ["Ga", 0.9997, 0.8335, 0.0511], ["Ga", 0.0009, 0.3334, 0.05], ["N", 0.0, 0.5, 0.0626], ["N", 0.1667, 0.8333, 0.0626], ["N", 0.0, 0.0, 0.0626], ["N", 0.1667, 0.3333, 0.0626], ["N", 0.3333, 0.6667, 0.0626], ["N", 0.3333, 0.1667, 0.0626], ["N", 0.5, 0.5, 0.0626], ["N", 0.6667, 0.8333, 0.0626], ["N", 0.5, 0.0, 0.0626], ["N", 0.6667, 0.3333, 0.0626], ["N", 0.8333, 0.6667, 0.0626], ["N", 0.8333, 0.1667, 0.0626], ["Ga", 0.0, 0.5, 0.1004], ["Ga", 0.1667, 0.8333, 0.1004], ["Ga", 0.0, 0.0, 0.1004], ["Ga", 0.1667, 0.3333, 0.1004], ["Ga", 0.3333, 0.6667, 0.1004], ["Ga", 0.3333, 0.1667, 0.1004], ["Ga", 0.5, 0.5, 0.1004], ["Ga", 0.6667, 0.8333, 0.1004], ["Ga", 0.5, 0.0, 0.1004], ["Ga", 0.6667, 0.3333, 0.1004], ["Ga", 0.8333, 0.6667, 0.1004], ["Ga", 0.8333, 0.1667, 0.1004], ["N", 0.1667, 0.6667, 0.1128], ["N", 0.3333, 1.0, 0.1128], ["N", 0.1667, 0.1667, 0.1128], ["N", 0.3333, 0.5, 0.1128], ["N", 0.5, 0.8333, 0.1128], ["N", 0.5, 0.3333, 0.1128], ["N", 0.6667, 0.6667, 0.1128], ["N", 0.8333, 1.0, 0.1128], ["N", 0.6667, 0.1667, 0.1128], ["N", 0.8333, 0.5, 0.1128], ["N", 0.0, 0.8333, 0.1128], ["N", 1.0, 0.3333, 0.1128], ["Ga", 0.1667, 0.6667, 0.1506], ["Ga", 0.3333, 1.0, 0.1506], ["Ga", 0.1667, 0.1667, 0.1506], ["Ga", 0.3333, 0.5, 0.1506], ["Ga", 0.5, 0.8333, 0.1506], ["Ga", 0.5, 0.3333, 0.1506], ["Ga", 0.6667, 0.6667, 0.1506], ["Ga", 0.8333, 1.0, 0.1506], ["Ga", 0.6667, 0.1667, 0.1506], ["Ga", 0.8333, 0.5, 0.1506], ["Ga", 0.0, 0.8333, 0.1506], ["Ga", 1.0, 0.3333, 0.1506], ["N", 0.0, 0.5, 0.1629], ["N", 0.1667, 0.8333, 0.1629], ["N", 0.0, 0.0, 0.1629], ["N", 0.1667, 0.3333, 0.1629], ["N", 0.3333, 0.6667, 0.1629], ["N", 0.3333, 0.1667, 0.1629], ["N", 0.5, 0.5, 0.1629], ["N", 0.6667, 0.8333, 0.1629], ["N", 0.5, 0.0, 0.1629], ["N", 0.6667, 0.3333, 0.1629], ["N", 0.8333, 0.6667, 0.1629], ["N", 0.8333, 0.1667, 0.1629], ["Ga", 0.0, 0.5, 0.2008], ["Ga", 0.1667, 0.8333, 0.2008], ["Ga", 0.0, 0.0, 0.2008], ["Ga", 0.1667, 0.3333, 0.2008], ["Ga", 0.3333, 0.6667, 0.2008], ["Ga", 0.3333, 0.1667, 0.2008], ["Ga", 0.5, 0.5, 0.2008], ["Ga", 0.6667, 0.8333, 0.2008], ["Ga", 0.5, 0.0, 0.2008], ["Ga", 0.6667, 0.3333, 0.2008], ["Ga", 0.8333, 0.6667, 0.2008], ["Ga", 0.8333, 0.1667, 0.2008], ["N", 0.1667, 0.6667, 0.2131], ["N", 0.3333, 1.0, 0.2131], ["N", 0.1667, 0.1667, 0.2131], ["N", 0.3333, 0.5, 0.2131], ["N", 0.5, 0.8333, 0.2131], ["N", 0.5, 0.3333, 0.2131], ["N", 0.6667, 0.6667, 0.2131], ["N", 0.8333, 1.0, 0.2131], ["N", 0.6667, 0.1667, 0.2131], ["N", 0.8333, 0.5, 0.2131], ["N", 0.0, 0.8333, 0.2131], ["N", 1.0, 0.3333, 0.2131], ["H", 0.3333, 1.0, 0.2328], ["H", 0.1667, 0.1667, 0.2328], ["H", 0.3333, 0.5, 0.2328], ["H", 0.5, 0.8333, 0.2328], ["H", 0.6667, 0.6667, 0.2328], ["H", 0.6667, 0.1667, 0.2328], ["H", 0.8333, 0.5, 0.2328], ["H", 0.0, 0.8333, 0.2328], ["H", 1.0, 0.3333, 0.2328], ["O", 0.1623, 0.1227, 0.9171], ["O", 0.4613, 0.2387, 0.7765], ["O", 0.4169, 0.7522, 0.8298], ["O", 0.6694, 0.9481, 0.6178], ["P", 0.0212, 0.7011, 0.6877], ["O", 0.5299, 0.9548, 0.5784], ["Al", 0.3009, 0.7545, 0.7164], ["O", 0.5925, 0.7092, 0.6523], ["O", 0.7349, 0.0541, 0.7543], ["O", 0.4793, 0.0478, 0.9636], ["Al", 0.6646, 0.5096, 0.601], ["O", 0.9258, 0.6645, 0.7113], ["O", 0.616, 0.1888, 0.607], ["O", 0.8711, 0.7137, 0.5821], ["O", 0.4243, 0.0026, 0.8198], ["O", 0.6326, 0.8036, 0.9645], ["O", 0.4537, 0.1797, 0.573], ["O", 0.0164, 0.8345, 0.9265], ["O", 0.3688, 0.6674, 0.9646], ["Al", 0.8712, 0.5555, 0.6382], ["O", 0.1296, 0.9065, 0.8778], ["O", 0.3121, 0.9914, 0.9257], ["O", 0.5204, 0.3487, 0.6114], ["O", 0.9693, 0.5878, 0.6671], ["O", 0.505, 0.5384, 0.9647], ["P", 0.411, 0.1101, 0.7608], ["O", 0.5207, 0.2277, 0.9288], ["O", 0.5887, 0.2683, 0.8202], ["Al", 0.6723, 0.3129, 0.9098], ["O", 0.464, 0.885, 0.7038], ["P", 0.0069, 0.9628, 0.6701], ["O", 0.9207, 0.2638, 0.8781], ["Al", 0.8092, 0.3035, 0.5987], ["O", 0.1343, 0.055, 0.6532], ["O", 0.7227, 0.3963, 0.6582], ["P", 0.793, 0.2468, 0.8667], ["O", 0.8754, 0.9154, 0.6521], ["O", 0.5766, 0.6325, 0.713], ["O", 0.6283, 0.9509, 0.8086], ["O", 0.8282, 0.2103, 0.965], ["O", 0.3383, 0.239, 0.8197], ["P", 0.5618, 0.8001, 0.8177], ["O", 0.7885, 0.1201, 0.5822], ["O", 0.123, 0.7744, 0.5778], ["O", 0.5085, 0.0413, 0.7642], ["O", 0.7356, 0.1571, 0.8427], ["O", 0.3731, 0.6391, 0.5766], ["P", 0.1074, 0.3203, 0.6028], ["O", 0.806, 0.4563, 0.6099], ["Al", 0.6046, 0.1049, 0.8197], ["Al", 0.1771, 0.0777, 0.6208], ["Al", 0.736, 0.606, 0.7151], ["O", 0.8472, 0.3565, 0.5659], ["O", 0.0355, 0.7903, 0.7652], ["Al", 0.5973, 0.5943, 0.7821], ["O", 0.6452, 0.9661, 0.6681], ["O", 0.695, 0.2578, 0.7436], ["P", 0.604, 0.3692, 0.6754], ["O", 0.8228, 0.3515, 0.9272], ["Al", 0.8662, 0.7615, 0.7661], ["O", 0.7357, 0.6206, 0.7494], ["O", 0.537, 0.4612, 0.6651], ["P", 0.3909, 0.5265, 0.5905], ["O", 0.9553, 0.6519, 0.8734], ["P", 0.4805, 0.3003, 0.8101], ["Al", 0.3132, 0.8308, 0.8239], ["P", 0.5018, 0.6691, 0.9523], ["O", 0.2633, 0.9953, 0.7688], ["O", 0.5702, 0.7975, 0.7465], ["Al", 0.1652, 0.1621, 0.9485], ["O", 0.835, 0.8973, 0.7499], ["P", 0.4132, 0.1024, 0.9443], ["O", 0.7362, 0.5725, 0.848], ["Al", 0.7088, 0.8916, 0.6461], ["P", 0.655, 0.6186, 0.658], ["P", 0.4832, 0.6351, 0.7341], ["P", 0.6742, 0.1513, 0.764], ["P", 0.0564, 0.7929, 0.8579], ["O", 0.6547, 0.1312, 0.7016], ["O", 0.3731, 0.4093, 0.572], ["O", 0.0056, 0.7137, 0.6216], ["O", 0.726, 0.2006, 0.79], ["O", 0.216, 0.7741, 0.7929], ["O", 0.7811, 0.7128, 0.7957], ["O", 0.6601, 0.487, 0.5667], ["O", 0.6958, 0.8614, 0.5756], ["O", 0.1613, 0.769, 0.8434], ["O", 0.0323, 0.9846, 0.9648], ["O", 0.6654, 0.2076, 0.8845], ["Al", 0.5806, 0.2286, 0.715], ["O", 0.1513, 0.2833, 0.9658], ["O", 0.4625, 0.5391, 0.7561], ["O", 0.0338, 0.8313, 0.6733], ["O", 0.9625, 0.8208, 0.84], ["O", 0.1319, 0.8232, 0.967], ["O", 0.6614, 0.7806, 0.8362], ["O", 0.2571, 0.4562, 0.6099], ["O", 0.1227, 0.2, 0.613], ["O", 0.2453, 0.7925, 0.7451], ["O", 0.9954, 0.0149, 0.6954], ["O", 0.4963, 0.2218, 0.6819], ["P", 0.7195, 0.9209, 0.7413], ["O", 0.0936, 0.3148, 0.5736], ["P", 0.8366, 0.3481, 0.9562], ["O", 0.3256, 0.1551, 0.9619], ["P", 0.0166, 0.7837, 0.5958], ["O", 0.3503, 0.6279, 0.7238], ["O", 0.0666, 0.9407, 0.5997], ["O", 0.8277, 0.408, 0.8554], ["O", 0.8686, 0.7201, 0.966], ["O", 0.9744, 0.4748, 0.9655], ["P", 0.0089, 0.8332, 0.9555], ["Al", 0.1598, 0.9729, 0.9092], ["Al", 0.7836, 0.7271, 0.8304], ["O", 0.4183, 0.1411, 0.732], ["O", 0.7111, 0.3574, 0.9674], ["O", 0.7239, 0.4732, 0.8926], ["O", 0.3484, 0.1027, 0.6167], ["O", 0.7338, 0.6094, 0.6338], ["O", 0.9841, 0.331, 0.6137], ["O", 0.5029, 0.6683, 0.9242], ["P", 0.6135, 0.9831, 0.6955], ["O", 0.656, 0.4187, 0.705], ["O", 0.7192, 0.9483, 0.7116], ["P", 0.666, 0.9682, 0.5887], ["O", 0.5375, 0.7036, 0.7943], ["P", 0.4859, 0.2033, 0.6025], ["O", 0.5536, 0.4536, 0.8015], ["P", 0.1861, 0.8263, 0.7686], ["P", 0.8033, 0.521, 0.8674], ["O", 0.7537, 0.6637, 0.6806], ["O", 0.1677, 0.7314, 0.6956], ["O", 0.5311, 0.5842, 0.6036]]}, "definitions": "The barrier for holes is the channel's valence edge less the insulator's, and that for electrons is the insulator's conduction edge less the channel's. By our own rule, the glass's valence edge passes over one filled level for every 20 anions, which in oxides usually puts it 0.2 to 0.7 eV under the highest, and with nitrogen can put it further. Its conduction edge passes over up to as many empty levels that are spread over fewer than ten atoms.", "run_times": ["r²SCAN and HSE06 on the channel's crystal (4 atoms): 11 s on 16 vCPUs (Intel Xeon).", "melt, quench and vibrations of the glass with PET-MAD, 6 runs (118 atoms): 1,364 to 1,932 s each on 4 vCPUs (AMD EPYC, Intel Xeon).", "r²SCAN relaxation of the glass in the DFT code, 6 runs (118 atoms): 126 to 935 s each on 16 vCPUs (AMD EPYC, Intel Xeon).", "levels of the glass in the DFT code, once with HSE06 and twice with dielectric-dependent PBE0, 6 runs (118 atoms): 244 to 458 s each on 16 vCPUs (AMD EPYC, Intel Xeon).", "melt and quench of the insulator on the channel with PET-MAD, 10 runs (301 atoms): 722 to 1,872 s each on 16 vCPUs (AMD EPYC, Intel Xeon).", "r²SCAN relaxation of the stack in the DFT code, 10 runs (391 atoms): 508 to 863 s each on 16 vCPUs (AMD EPYC, Intel Xeon)."]}